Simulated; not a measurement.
{"formula": "La2FeN3", "space_group": "C2/c", "property": "electric field gradients and quadrupole couplings", "method": {"name": "r²SCAN", "program": "dft", "known_error": "In our tests on 74 crystals, none a known magnet or with a U, 83 quadrupole couplings lay typically 10% from the measured ones, but small ones can be far off, and in four salts with nearly degenerate d orbitals Fe's Mössbauer splittings were mostly 1.6 to 3 times too large."}, "notes": ["The gradients are for atoms at rest. Vzz is the tensor's principal value of largest size. A coupling is the size of eQVzz/h, for the isotope's tabulated quadrupole moment Q (Stone, IAEA, INDC(NDS)-0833, 2021). A site's number counts its element's sites in the structure's order.", "The gradients are those of the magnetic state, whose order, uneven filling of the orbitals or slight distortion can give a site a gradient or an asymmetry that the structure's symmetry forbids. Where it makes a site's atoms differ, the largest is given. An NQR line leaves out the hyperfine field of that order, which would split it.", "The remaining notes are on the crystal's structure and ground state.", "r²SCAN can choose the wrong magnetic order, or give one to a crystal that really has none."], "caution": "Some of these results are doubtful; see the notes after them.", "values": {"sites": {"La1": {"Vzz_1e21_V_per_m2": -10.7, "asymmetry": 0.3, "isotope": "139La", "quadrupole_coupling_size_MHz": 53.4, "highest_NQR_line_MHz": 11.3}, "La2": {"Vzz_1e21_V_per_m2": -12.5, "asymmetry": 0.26, "isotope": "139La", "quadrupole_coupling_size_MHz": 62.3, "highest_NQR_line_MHz": 13.3}, "Fe": {"Vzz_1e21_V_per_m2": 3.07, "asymmetry": 0.81}, "N1": {"Vzz_1e21_V_per_m2": -1.73, "asymmetry": 0.17, "Vzz_axis": "at 86° to its shortest bond (to Fe)", "isotope": "14N", "quadrupole_coupling_size_MHz": 0.856, "highest_NQR_line_MHz": 0.678}, "N2": {"Vzz_1e21_V_per_m2": -0.43, "asymmetry": 0.13, "Vzz_axis": "along a", "isotope": "14N", "quadrupole_coupling_size_MHz": 0.213, "highest_NQR_line_MHz": 0.167}, "N3": {"Vzz_1e21_V_per_m2": 1.27, "asymmetry": 0.5, "Vzz_axis": "towards a neighbouring Fe", "isotope": "14N", "quadrupole_coupling_size_MHz": 0.627, "highest_NQR_line_MHz": 0.549}, "N4": {"Vzz_1e21_V_per_m2": -1.38, "asymmetry": 0.27, "Vzz_axis": "at 90° to its shortest bond (to Fe)", "isotope": "14N", "quadrupole_coupling_size_MHz": 0.68, "highest_NQR_line_MHz": 0.556}}}, "structure": {"cell": {"a": 5.531, "b": 10.993, "c": 12.009, "beta": 93.23}, "sites": [["La", "8f", 0.236, 0.2049, 0.3489], ["La", "8f", 0.241, 0.1047, 0.9283], ["Fe", "8f", 0.2236, 0.5002, 0.8309], ["N", "4e", 0, 0.3972, 0.25], ["N", "4e", 0, 1.0024, 0.25], ["N", "8f", 0.1851, 0.3241, 0.8693], ["N", "8f", 0.2272, 0.0988, 0.5355]], "relaxed_in": "r²SCAN", "starting_structure": "a calculated one from the Alexandria database"}, "ground_state": {"method": "r²SCAN", "program": "dft", "energy_above_hull_meV_per_atom": 0, "magnetic_order": "antiferromagnetic"}, "notes_on_the_results": {"notes": ["By Löwdin's projections, N1's p orbital along the axis of Vzz holds 1.44 electrons, and the two across it 1.40 each on average; N3's p orbital along the axis of Vzz holds 1.38 electrons, and the two across it 1.41 each on average; N4's p orbital along the axis of Vzz holds 1.42 electrons, and the two across it 1.39 each on average. These counts move charge from anions to cations, so they compare only between sites with like neighbours, and to about 0.03 electron. In our tests an imbalance of under 0.2 electron followed the gradient poorly.", "Where the asymmetry is near 1, Vzz's sign and axis say little.", "The remaining notes are on the crystal's structure and ground state.", "Without a U, the gap in r²SCAN of a compound with moments on an open d shell can be several times too narrow."]}, "run_times": {"this_property": ["r²SCAN single point with electric field gradients (24 atoms, 128 k-points, spin-polarised): 1.9 min on 16 vCPUs (AMD EPYC).", "r²SCAN single point (24 atoms, 128 k-points, spin-polarised): 2.0 min on 16 vCPUs (AMD EPYC).", "Together these used 63 vCPU-minutes."]}}